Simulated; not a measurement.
{"formula": "HfAgIn", "space_group": "Pmmn", "property": "plasma frequency and Fermi velocity", "method": {"name": "r²SCAN", "program": "The DFT code and BoltzTraP2 26.3.1", "known_error": "In our tests on 28 metals, its plasma frequencies missed the measured ones by 13% in the median and were mostly too high, most of all in the magnets Fe and FeSn, at 1.7 and 2.6 times the measured."}, "notes": ["BoltzTraP2 interpolated the bands from 720 irreducible k-points. The sums over the Fermi surface are at 300 K, without spin–orbit coupling. The plasma frequency is Drude's, unscreened. All electrons are taken to have one mean free path λ, which isn't calculated. Correlations that make electrons heavier are left out."], "structure": {"origin_choice": 2, "cell": {"a": 3.229, "b": 4.541, "c": 8.36}, "sites": [["Hf", "2a", 0.25, 0.25, 0.1017], ["Ag", "2b", 0.25, 0.75, 0.5536], ["In", "2a", 0.25, 0.25, 0.7454]], "relaxed_in": "r²SCAN", "starting_structure": "a calculated one from the Alexandria database"}, "values": {"plasma_frequency_eV": 4.18, "rms_fermi_velocity_1e5_m_per_s": 4.76, "resistivity_times_mean_free_path_1e-16_ohm_m2": 14.4, "lowest_plasma_frequency_eV": 3.54, "highest_plasma_frequency_eV": 4.5, "resistivity_times_mean_free_path_along_best_axis_1e-16_ohm_m2": 12.2, "resistivity_times_mean_free_path_along_worst_axis_1e-16_ohm_m2": 19.5}, "ground_state": {"method": "r²SCAN", "program": "dft", "energy_above_hull_meV_per_atom": 42, "magnetic_order": "none"}, "notes_on_the_results": {"notes": ["The plasma frequency is 4.50 eV along b, 4.44 along a and 3.54 along c, with a root mean square of 4.18. On their own k-mesh, these sums have 0.60 states per eV and atom at the Fermi level.", "The resistivity times λ is 12.2 × 10⁻¹⁶ Ω m² along a, 13.3 along b and 19.5 along c, with a harmonic mean of 14.4."]}, "run_times": {"this_property": ["r²SCAN single point with band energies (6 atoms, 378 k-points, bands at 112 k-points): 28 s on 4 vCPUs (Intel Xeon).", "r²SCAN single point with band energies, 4 runs (6 atoms, 378 k-points): from 8 s (bands at 320 k-points) to 18 s (bands at 720 k-points) on 16 vCPUs (Intel Xeon), summing to 46 s.", "BoltzTraP2, band interpolation and Boltzmann transport, 3 runs (6 atoms, 4 bands): from 6 s (112 irreducible k-points) to 8 s (720 irreducible k-points) on 4 vCPUs (AMD EPYC), summing to 20 s.", "Together these used 15 vCPU-minutes."]}}